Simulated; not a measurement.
{"formula": "Zn4P6N12S", "space_group": "I-43m", "property": "point defect", "of": {"defect": "Mn on Zn's site"}, "method": {"name": "r²SCAN supercell at one k-point, searched from several starting structures in PBEsol, corrected for its size, and set against HSE06's band edges", "program": "VASP 6.6.1, with our DFT code for the band edges and the permittivity, and pydefect 0.10.1 for the correction", "known_error": "Twenty-nine levels of Ti to Cu, nearly all in tetrahedral semiconductors, were 0.2 eV from measured ones on average, but both in gaps of over 3.5 eV were 0.8 too high; formation energies were 0.5 eV off for Schottky and Frenkel pairs, nearly all in halides, and a like calculation of neutral oxygen vacancies was 0.8 eV off."}, "notes": ["The remaining notes are on the crystal's structure and ground state.", "The gap in r²SCAN is typically 20 to 30% too narrow, by our tests."], "caution": "Some of these results are doubtful; see the notes after them.", "values": {"host_band_gap_eV": 5.83, "stable_charges": [2, 1, 0, -1], "transition_levels": [{"charges": "+2/+1", "above_valence_band_eV": 0.28, "below_conduction_band_eV": 5.55}, {"charges": "+1/0", "above_valence_band_eV": 0.96, "below_conduction_band_eV": 4.87}, {"charges": "0/-1", "above_valence_band_eV": 5.63, "below_conduction_band_eV": 0.2}], "formation_energy_with_fermi_level_at_valence_band_top_eV": {"+2": -1.22, "+1": -0.94, "0": 0.01, "-1": 5.64}, "formation_energy_with_fermi_level_in_mid_gap_eV": 0.01, "growth_for_these_energies": {"chemical_potentials_from_elements_at_0_K_eV": {"Mn": -0.91, "Zn": -0.59}, "in_equilibrium_with": ["solid ZnS from the Materials Project", "solid ZnP₂ from the Materials Project", "solid Mn₄P₆N₁₂S (structure by analogy)"]}, "unpaired_electrons": {"+2": 3, "+1": 4, "0": 5, "-1": 4}, "capture_of_a_carrier": {"charge_before": 1, "captures": "electron", "zero_phonon_line_eV": 4.87, "relaxation_energy_eV": 0.48, "mean_phonon_energy_meV": 91, "huang_rhys_factor": null, "classical_barrier_to_nonradiative_capture_eV": null, "emission_peak_if_radiative_eV": 4.39, "emission_width_at_300_K_eV": 0.51}}, "structure": {"cell": {"a": 8.176}, "sites": [["Zn", "8c", 0.1658, 0.1658, 0.1658], ["P", "12d", 0.25, 0.5, 0], ["N", "24g", 0.1401, 0.1401, 0.41], ["S", "2a", 0, 0, 0]], "relaxed_in": "r²SCAN", "starting_structure": "a calculated one from the Materials Project"}, "ground_state": {"method": "r²SCAN", "program": "our DFT code", "energy_above_hull_meV_per_atom": 0, "magnetic_order": "none"}, "notes_on_the_results": {"notes": ["Charges from +3 to −1 were calculated, in a supercell of 92 atoms whose images lie 11.6 Å apart. There, at one mean-value k-point, away from Γ, VASP relaxed 29 defect structures with PBEsol, and then, with r²SCAN, the best at each charge that the defect held. A relaxation stops, often at its first step in the second functional, once it is predicted to gain under 4 meV more in the first or 8 meV in the second, and that gain is counted. One that runs out of steps may have up to 50 meV left. The size correction (after Kumagai and Oba) uses a static permittivity of 8.1.", "Aligned by the mean electrostatic potential, HSE06's valence-band top lies 0.68 eV below r²SCAN's, and its conduction-band bottom 0.34 eV above r²SCAN's, whose gap is 4.81 eV with the supercell's settings. Unless it is said below, a deep level stays put while those edges move, so its depth changes by that edge's shift.", "At a charge of +2, with three unpaired electrons and 82% of the atoms' spin on one Mn, it has 3 N at 1.98 Å and 1 S at 2.38 Å, where Zn had 3 N at 2.02 Å and 1 S at 2.35 Å. At a charge of +1, with four unpaired electrons and 92% of the atoms' spin on one Mn, it has 3 N at 1.96 to 2.05 Å and 1 S at 2.43 Å, where Zn had 3 N at 2.02 Å and 1 S at 2.35 Å. At a charge of 0, with five unpaired electrons and 97% of the atoms' spin on one Mn, it has 3 N at 2.09 Å and 1 S at 2.44 Å, where Zn had 3 N at 2.02 Å and 1 S at 2.35 Å. At a charge of −1, with four unpaired electrons and 96% of the atoms' spin on one Mn, it has 3 N at 2.24 to 2.27 Å and 1 S at 2.26 Å, where Zn had 3 N at 2.02 Å and 1 S at 2.35 Å, and lies 0.4 Å off the site.", "By these energies the crystal can't form from N₂ at 1000 K and 1 bar (−1.03 eV for N), so the growth that needs the least of that gas is taken, whether or not it is the best.", "At a charge of +1 the defect can capture an electron from the conduction-band bottom, which frees 4.87 eV. The atoms then move, by 1.3 amu^½ Å in mass-weighted distance, and give 0.48 eV to phonons, so the emission peaks at 4.39 eV. Of that relaxation, 0.20 eV is the correction for the cell's size, mostly for the ions' polarisation beyond it. The motion and its forces are only those within the cell. By the forces that set off that motion, the phonons' mean energy is 91 meV. That makes the band 0.49 eV wide at half its height in the cold, and 0.51 eV at 300 K. The classical barrier to capture and the Huang–Rhys factor are too sensitive to the small forces that were left on the initial structure to be given. Any error in HSE06's gap passes into these energies. Stiff modes rule the phonons' mean energy, so a Huang–Rhys factor made from it would be a lower bound. This isn't the light of a transition within Mn's own d or f shells, which wasn't calculated. In our tests in GaN, this method's emission peaks were 0.15 to 0.9 eV too low.", "Where Mn has a partly filled d or f shell, its levels are less sure, since r²SCAN misplaces such a shell. That near the valence-band top, and at so high a charge, (+2/+1) may not lie in the gap at all, given the error of the correction for the cell's size.", "These numbers aren't settled, and are only for information. With the Fermi level at the valence-band top, the formation energy came out at −0.42 eV at a charge of +3.", "Elemental Mn is taken as antiferromagnetic, body-centred cubic δ-Mn. That came out below α-Mn, the real form at room temperature, in the collinear magnetic orders that we calculated. With the Fermi level less than 0.94 eV above the valence-band top, or less than 0.18 eV below the conduction-band bottom, its energy is below zero, so it would form until it had pushed the Fermi level back.", "The level (+2/+1) lies inside r²SCAN's own valence band, and would leave the gap if it moved with that edge to HSE06's. The level (0/−1) lies inside r²SCAN's own conduction band, and would leave the gap if it moved with that edge to HSE06's. By this method, the last hole at a charge of +2 is bound hardly more deeply, if at all, than one that traps itself in the perfect crystal, which gains perhaps 0.22 eV with its self-interaction avoided. So it may belong or pass to the host, and that charge may not be stable. Only the nearest neighbours are listed, so longer bonds may be left out. HSE06 often makes so wide a gap too narrow, by a few tenths of an eV or, in the widest, by over 2 eV, so levels may lie further from one edge or both than is given, and one just inside the true gap may be missed. The edges' error also passes into the formation energies of charged states, and of those with a shallow or localised carrier."]}, "run_times": {"this_property": ["Our DFT code, r²SCAN single point (23 atoms, 32 k-points): 10 s on 4 vCPUs (AMD EPYC).", "Our DFT code, HSE06 single point with band energies (23 atoms, 3×3×3 k-mesh, bands at 4 k-points): 62 s on 16 vCPUs (AMD EPYC).", "Our DFT code, r²SCAN single point with band energies (23 atoms, 4×4×4 k-mesh, bands at 4 k-points): 13 s on 4 vCPUs (AMD EPYC).", "Our DFT code, r²SCAN DFPT Γ-point phonons, permittivity and Born charges with their ground state (23 atoms, 32 k-points, further k-points of its own for the field's response): 43 s on 16 vCPUs (AMD EPYC).", "pydefect, finite-size charge corrections, 29 runs: 2 s each on 4 vCPUs (Intel Xeon), summing to 58 s.", "Its runs, timed or not, include those on the perfect crystal, and any on an element, but not those behind its hull of competing phases."]}}